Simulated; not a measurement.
{"formula": "NiPtCuAl", "space_group": "F-43m", "property": "plasma frequency and Fermi velocity", "method": {"name": "r²SCAN", "program": "The DFT code and BoltzTraP2 26.3.1", "known_error": "In our tests on 28 metals, its plasma frequencies missed the measured ones by 13% in the median and were mostly too high, most of all in the magnets Fe and FeSn, at 1.7 and 2.6 times the measured."}, "notes": ["BoltzTraP2 interpolated the bands from 145 irreducible k-points. The sums over the Fermi surface are at 300 K, without spin–orbit coupling. The plasma frequency is Drude's, unscreened. All electrons are taken to have one mean free path λ, which isn't calculated. Correlations that make electrons heavier are left out.", "These are the figures of the magnetic order that is given, and can change much with that order."], "caution": "The crystal's structure or ground state is in some doubt; see the notes after the results.", "values": {"plasma_frequency_eV": 6.38, "rms_fermi_velocity_1e5_m_per_s": 6.3, "resistivity_times_mean_free_path_1e-16_ohm_m2": 8.81, "spin_polarisation_of_current_percent": 24}, "structure": {"cell": {"a": 5.869}, "sites": [["Ni", "4a", 0, 0, 0], ["Pt", "4b", 0.5, 0.5, 0.5], ["Cu", "4c", 0.25, 0.25, 0.25], ["Al", "4d", 0.75, 0.75, 0.75]], "relaxed_in": "r²SCAN", "starting_structure": "a calculated one from the Open Quantum Materials Database"}, "ground_state": {"method": "r²SCAN", "program": "dft", "energy_above_hull_meV_per_atom": 33, "magnetic_order": "ferromagnetic", "kind_of_order_is_decided_in_this_method": false}, "notes_on_the_results": {"notes": ["The mean plasma frequency is 5.01 eV for the majority spin and 3.94 eV for the minority spin, which add in squares. In these sums the two spins have 0.21 and 0.28 states per eV and atom, with root-mean-square velocities of 7.53 and 5.16 × 10⁵ m/s. With one relaxation time, the current's spin polarisation is 24%, in favour of the majority spin.", "The remaining notes are on the crystal's structure and ground state.", "The magnetic order is undecided, since the lowest states are too close to rank with confidence. DFT often gives a metal weak moments that the real one lacks, so this one's may not be real."]}, "run_times": {"this_property": ["r²SCAN single point with band energies, 3 runs (4 atoms, 16×16×16 k-mesh, spin-polarised): from 19 s (bands at 56 k-points) to 31 s (bands at 320 k-points) on 4 vCPUs (AMD EPYC), summing to 71 s.", "BoltzTraP2, band interpolation and Boltzmann transport, 2 runs (4 atoms, 8 bands): 15 s (145 irreducible k-points) and 16 s (56 irreducible k-points) on 4 vCPUs (AMD EPYC).", "Together these used 6.8 vCPU-minutes."]}}